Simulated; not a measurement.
{"formula": "KTlBeI4", "space_group": "P2_1/m", "property": "Bader charges", "method": {"name": "r²SCAN+rVV10, with Bader's analysis of the density", "program": "our DFT code", "known_error": "In our tests on over 100 crystals, our DFT code's and VASP's mean charges of an element differed by 0.01 e in the median, and by about 0.3 e at most, in perchlorates, where our DFT code's match a calculation with all the electrons."}, "notes": ["Sites are numbered by element in the order of the structure's list, and are given only where an element's atoms differ by 0.05 e or more.", "A Bader charge is not an oxidation state: in a salt it's usually smaller, and in an alloy it also counts how the atoms share the space.", "Our own script averages the atoms' charges, and gives any maximum of the density on a bond between two like atoms of a non-metal or metalloid to those atoms.", "The values leave out spin–orbit coupling.", "The remaining notes are on the crystal's structure and ground state.", "Without spin–orbit coupling, the gap in r²SCAN+rVV10 of a halide of Tl or Pb is typically about 10% too narrow.", "With spin–orbit coupling a gap in r²SCAN+rVV10 is usually too narrow, so it needn't be nearer the real one than the gap without."], "values": {"mean_charges_e": {"K": 0.84, "Tl": 0.66, "Be": 1.62, "I": -0.78}, "charges_of_unlike_sites_e": {"I1": -0.78, "I2": -0.81, "I3": -0.76}, "mean_basin_volumes_Å3": {"K": 22.4, "Tl": 34.0, "Be": 2.7, "I": 50.0}}, "structure": {"cell": {"a": 7.293, "b": 7.738, "c": 9.74, "beta": 109.46}, "sites": [["K", "2e", 0.1973, 0.25, 0.0373], ["Tl", "2e", 0.291, 0.25, 0.586], ["Be", "2e", 0.8009, 0.25, 0.2164], ["I", "2e", 0.5837, 0.25, 0.3561], ["I", "2e", 0.6356, 0.25, 0.9536], ["I", "4f", -0.0136, 0.5015, 0.7197]], "relaxed_in": "r²SCAN+rVV10", "starting_structure": "a calculated one from the Alexandria database"}, "ground_state": {"method": "r²SCAN+rVV10", "program": "our DFT code", "energy_above_hull_meV_per_atom": 3, "magnetic_order": "none"}, "run_times": {"this_property": ["Our DFT code, r²SCAN+rVV10 single point with Bader charges (14 atoms, 72 k-points): 27 s on 16 vCPUs (Intel Xeon)."]}}